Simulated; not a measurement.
{"formula": "Ag3PS4", "space_group": "Pmn2_1", "property": "point defect", "of": {"defect": "S vacancy", "site": ["S", "4b", 0.2202, 0.6577, 0.5694]}, "method": {"name": "HSE06 supercell at one k-point, with the atoms held where r²SCAN left them after a search in PBEsol, and corrected for its size", "program": "VASP 6.6.1, with our DFT code for the band gap and the permittivities, and pydefect 0.10.1 for the correction", "known_error": "Seven anion vacancies' levels were 0.5 eV from measured ones on average."}, "notes": ["Charges from +2 to 0 were calculated, in a supercell of 48 atoms whose images lie 9.5 Å apart. There, at one mean-value k-point, away from Γ, VASP relaxed nine defect structures with PBEsol, and then, with r²SCAN, the best at each charge that the defect held. A relaxation stops, often at its first step in the second functional, once it is predicted to gain under 4 meV more in the first or 8 meV in the second, and that gain is counted. One that runs out of steps may have up to 50 meV left. The size correction (after Kumagai and Oba) uses a static permittivity of 8.8 to 9.7 by axis. Of three sites it is on the one that is lowest at a charge of +2, by 0.06 and 0.20 eV in PBEsol. Its other charges were started only there, and on another site its levels may differ.", "The remaining notes are on the crystal's structure and ground state.", "r²SCAN puts Cu's and Ag's filled d levels too high, so such a compound's gap is typically 0.6 to 1.1 eV too narrow, and can close."], "caution": "Some of these results are doubtful; see the notes after them.", "structure": {"cell": {"a": 7.64, "b": 6.902, "c": 6.518}, "sites": [["Ag", "2a", 0, 0.1469, 0], ["Ag", "4b", 0.2245, 0.3006, 0.4476], ["P", "2a", 0, 0.806, 0.4711], ["S", "2a", 0, 0.0776, 0.6022], ["S", "2a", 0, 0.8084, 0.157], ["S", "4b", 0.2202, 0.6577, 0.5694]], "relaxed_in": "r²SCAN", "starting_structure": "a measured one from the Crystallography Open Database"}, "values": {"host_band_gap_eV": 2.24, "stable_charges": [2, 0], "further_charges_may_be_stable": true, "transition_levels": [{"charges": "+2/0", "above_valence_band_eV": 0.32, "below_conduction_band_eV": 1.92}]}, "ground_state": {"method": "r²SCAN", "program": "our DFT code", "energy_above_hull_meV_per_atom": 0, "magnetic_order": "none"}, "notes_on_the_results": {"notes": ["VASP then ran HSE06 on three of the defect's structures and on the perfect cell, with the atoms held. Those are the states that were stable in r²SCAN or might become so, and the hybrid hasn't tested any other charge. The valence-band top is the perfect cell's highest level, moved by r²SCAN's step from its k-point to the true top, and the gap of 2.2 eV is HSE06's by our DFT code.", "As the Fermi level rises through the gap, the defect's charge seems to go from +2 to 0. (+2/0) lies 0.32 eV above the valence-band top and 1.92 eV below the conduction-band bottom. It takes more than one electron at once, but there the charge +1 lies 0.02 eV higher, so near that a negative U isn't shown. No negative state was found to be stable in the gap.", "Counting from the valence-band top, the study from r²SCAN's energies, in the same gap, has (+2/+1) at 0.39 eV; (+1/0) at 0.42 eV.", "At a charge of +2, its nearest P (at first 2.07 Å away) moves about 0.7 Å outwards, and its nearest Ag (at first 2.52 Å away) moves about 0.8 Å outwards. At a charge of 0, its nearest P (at first 2.07 Å away) moves about 0.25 Å inwards, and its nearest Ag (at first 2.52 Å away) moves about 0.7 Å outwards.", "No run was made at a negative charge, since the search stops where PBEsol shows no level of the defect's own for more electrons, so such a state isn't ruled out.", "The study in r²SCAN has these doubts, which the hybrid hasn't tested. A separate search, for the crystal's doping limits, found this defect lower, with a formation energy at the valence-band top of 2.98 eV at a charge of −1 and 4.71 eV at −2, though perhaps on another site. So a stable charge or a level may be missing or wrong here."]}, "run_times": {"this_property": ["Our DFT code, r²SCAN single point (16 atoms, 36 k-points): 15 s on 4 vCPUs (AMD EPYC).", "Our DFT code, HSE06 single point (16 atoms, 36 k-points): 75 s on 16 vCPUs (AMD EPYC).", "Our DFT code, r²SCAN single point with band energies (16 atoms, 54 k-points, bands at 4 k-points): 18 s on 4 vCPUs (AMD EPYC).", "Our DFT code, r²SCAN DFPT Γ-point phonons, permittivity and Born charges with their ground state (16 atoms, 48 k-points, further k-points of its own for the field's response): 1.9 min on 16 vCPUs (AMD EPYC).", "pydefect, finite-size charge corrections, 10 runs: 2 to 3 s each on 4 vCPUs (Intel Xeon), summing to 22 s.", "Its runs, timed or not, include those on the perfect crystal, and the semilocal search for the defect's structures."]}}